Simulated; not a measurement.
{"formula": "WO3", "space_group": "P6_3cm", "property": "shifts of the vibrations at Γ with pressure", "method": {"name": "harmonic modes at Γ, from force constants by perturbation theory in r²SCAN, in cells with 2% less and more volume, with the shape and atoms relaxed", "program": "The DFT code, with our own scripts for the modes and their slopes", "known_error": "In our tests on 14 insulators without moments, half of 62 measured slopes, all under 10 cm⁻¹ per GPa, were met within 0.4, and nine in ten within 1.1."}, "notes": ["A Grüneisen parameter is −d ln ν/d ln V, and a slope is that times the frequency over the bulk modulus, both at zero pressure and 0 K.", "A line whose frequency is imaginary or zero is given no shift.", "Under 50 cm⁻¹ neither a Grüneisen parameter nor a slope counts as a value, since a small error in the forces can change them much.", "In our tests, two codes' Grüneisen parameters differed by up to 0.15 for lines above 170 cm⁻¹, and mostly by up to 0.4 for those from 90 to 150, and none under 90 was compared. For a line near 90 cm⁻¹ that pressure softens fast, they were −5.9 and −4.4.", "Polar modes are taken at their transverse frequencies.", "A negative frequency is an imaginary one.", "The values leave out spin–orbit coupling.", "The remaining notes are on the crystal's structure and ground state.", "The gap in r²SCAN is typically 20 to 30% too narrow, by our tests.", "With spin–orbit coupling a gap in r²SCAN is usually too narrow, so it needn't be nearer the real one than the gap without."], "caution": "Some of these results are doubtful; see the notes after them.", "structure": {"cell": {"a": 7.385, "c": 7.674}, "sites": [["W", "6c", 0.471, 0, 0], ["O", "6c", 0.4969, 0, 0.2303], ["O", "12d", 0.2086, 0.4253, 0.4775]], "relaxed_in": "r²SCAN", "starting_structure": "a calculated one from the Materials Project"}, "values": {"highest_mode_slope_cm-1_per_GPa": null, "highest_mode_gruneisen_parameter": null, "least_gruneisen_parameter_of_modes_from_50_cm-1": null, "modes": [{"frequency_cm-1": -35, "symmetry": "A2", "allowed_in": "neither Raman nor infrared", "gruneisen_parameter": null, "slope_cm-1_per_GPa": null, "kinetic_energy_and_motion": "O 96%"}, {"frequency_cm-1": 23, "symmetry": "E2", "allowed_in": "Raman", "gruneisen_parameter": null, "slope_cm-1_per_GPa": null, "kinetic_energy_and_motion": "O 93%"}, {"frequency_cm-1": 69, "symmetry": "E2", "allowed_in": "Raman", "gruneisen_parameter": null, "slope_cm-1_per_GPa": null, "kinetic_energy_and_motion": "W 88%"}, {"frequency_cm-1": 84, "symmetry": "B2", "allowed_in": "neither Raman nor infrared", "gruneisen_parameter": null, "slope_cm-1_per_GPa": null, "kinetic_energy_and_motion": "W 90%"}, {"frequency_cm-1": 92, "symmetry": "E2", "allowed_in": "Raman", "gruneisen_parameter": null, "slope_cm-1_per_GPa": null, "kinetic_energy_and_motion": "W 87%"}, {"frequency_cm-1": 106, "symmetry": "A1", "allowed_in": "Raman and infrared", "gruneisen_parameter": null, "slope_cm-1_per_GPa": null, "kinetic_energy_and_motion": "W 97%"}, {"frequency_cm-1": 160, "symmetry": "E1", "allowed_in": "Raman and infrared", "gruneisen_parameter": null, "slope_cm-1_per_GPa": null, "kinetic_energy_and_motion": "W 68%, O 32%"}, {"frequency_cm-1": 187, "symmetry": "E2", "allowed_in": "Raman", "gruneisen_parameter": null, "slope_cm-1_per_GPa": null, "kinetic_energy_and_motion": "W 60%, O 40%"}, {"frequency_cm-1": 195, "symmetry": "B1", "allowed_in": "neither Raman nor infrared", "gruneisen_parameter": null, "slope_cm-1_per_GPa": null, "kinetic_energy_and_motion": "W 61%, O 39%"}, {"frequency_cm-1": 212, "symmetry": "E1", "allowed_in": "Raman and infrared", "gruneisen_parameter": null, "slope_cm-1_per_GPa": null, "kinetic_energy_and_motion": "W 75%, O 25%"}, {"frequency_cm-1": 216, "symmetry": "B2", "allowed_in": "neither Raman nor infrared", "gruneisen_parameter": null, "slope_cm-1_per_GPa": null, "kinetic_energy_and_motion": "W 71%, O 29%"}, {"frequency_cm-1": 236, "symmetry": "E1", "allowed_in": "Raman and infrared", "gruneisen_parameter": null, "slope_cm-1_per_GPa": null, "kinetic_energy_and_motion": "O 92%"}, {"frequency_cm-1": 246, "symmetry": "A2", "allowed_in": "neither Raman nor infrared", "gruneisen_parameter": null, "slope_cm-1_per_GPa": null, "kinetic_energy_and_motion": "W 83%, O 17%"}, {"frequency_cm-1": 261, "symmetry": "B2", "allowed_in": "neither Raman nor infrared", "gruneisen_parameter": null, "slope_cm-1_per_GPa": null, "kinetic_energy_and_motion": "O 92%"}, {"frequency_cm-1": 265, "symmetry": "E2", "allowed_in": "Raman", "gruneisen_parameter": null, "slope_cm-1_per_GPa": null, "kinetic_energy_and_motion": "O 94%"}, {"frequency_cm-1": 290, "symmetry": "A1", "allowed_in": "Raman and infrared", "gruneisen_parameter": null, "slope_cm-1_per_GPa": null, "kinetic_energy_and_motion": "O 84%, W 16%"}, {"frequency_cm-1": 294, "symmetry": "E1", "allowed_in": "Raman and infrared", "gruneisen_parameter": null, "slope_cm-1_per_GPa": null, "kinetic_energy_and_motion": "O 100%"}, {"frequency_cm-1": 303, "symmetry": "E2", "allowed_in": "Raman", "gruneisen_parameter": null, "slope_cm-1_per_GPa": null, "kinetic_energy_and_motion": "O 88%"}, {"frequency_cm-1": 316, "symmetry": "E1", "allowed_in": "Raman and infrared", "gruneisen_parameter": null, "slope_cm-1_per_GPa": null, "kinetic_energy_and_motion": "O 91%"}, {"frequency_cm-1": 326, "symmetry": "A1", "allowed_in": "Raman and infrared", "gruneisen_parameter": null, "slope_cm-1_per_GPa": null, "kinetic_energy_and_motion": "O 97%"}, {"frequency_cm-1": 329, "symmetry": "B1", "allowed_in": "neither Raman nor infrared", "gruneisen_parameter": null, "slope_cm-1_per_GPa": null, "kinetic_energy_and_motion": "O 80%, W 20%"}, {"frequency_cm-1": 329, "symmetry": "E1", "allowed_in": "Raman and infrared", "gruneisen_parameter": null, "slope_cm-1_per_GPa": null, "kinetic_energy_and_motion": "O 94%"}, {"frequency_cm-1": 333, "symmetry": "E2", "allowed_in": "Raman", "gruneisen_parameter": null, "slope_cm-1_per_GPa": null, "kinetic_energy_and_motion": "O 98%"}, {"frequency_cm-1": 341, "symmetry": "B1", "allowed_in": "neither Raman nor infrared", "gruneisen_parameter": null, "slope_cm-1_per_GPa": null, "kinetic_energy_and_motion": "O 92%"}, {"frequency_cm-1": 352, "symmetry": "E1", "allowed_in": "Raman and infrared", "gruneisen_parameter": null, "slope_cm-1_per_GPa": null, "kinetic_energy_and_motion": "O 88%"}, {"frequency_cm-1": 384, "symmetry": "A2", "allowed_in": "neither Raman nor infrared", "gruneisen_parameter": null, "slope_cm-1_per_GPa": null, "kinetic_energy_and_motion": "O 95%"}, {"frequency_cm-1": 396, "symmetry": "B1", "allowed_in": "neither Raman nor infrared", "gruneisen_parameter": null, "slope_cm-1_per_GPa": null, "kinetic_energy_and_motion": "O 99%"}, {"frequency_cm-1": 401, "symmetry": "B2", "allowed_in": "neither Raman nor infrared", "gruneisen_parameter": null, "slope_cm-1_per_GPa": null, "kinetic_energy_and_motion": "O 76%, W 24%"}, {"frequency_cm-1": 409, "symmetry": "E2", "allowed_in": "Raman", "gruneisen_parameter": null, "slope_cm-1_per_GPa": null, "kinetic_energy_and_motion": "O 72%, W 28%"}, {"frequency_cm-1": 415, "symmetry": "E1", "allowed_in": "Raman and infrared", "gruneisen_parameter": null, "slope_cm-1_per_GPa": null, "kinetic_energy_and_motion": "O 71%, W 29%"}, {"frequency_cm-1": 442, "symmetry": "E2", "allowed_in": "Raman", "gruneisen_parameter": null, "slope_cm-1_per_GPa": null, "kinetic_energy_and_motion": "O 99%"}, {"frequency_cm-1": 450, "symmetry": "A2", "allowed_in": "neither Raman nor infrared", "gruneisen_parameter": null, "slope_cm-1_per_GPa": null, "kinetic_energy_and_motion": "O 100%"}, {"frequency_cm-1": 458, "symmetry": "A1", "allowed_in": "Raman and infrared", "gruneisen_parameter": null, "slope_cm-1_per_GPa": null, "kinetic_energy_and_motion": "O 100%"}, {"frequency_cm-1": 462, "symmetry": "B2", "allowed_in": "neither Raman nor infrared", "gruneisen_parameter": null, "slope_cm-1_per_GPa": null, "kinetic_energy_and_motion": "O 99%"}, {"frequency_cm-1": 633, "symmetry": "E2", "allowed_in": "Raman", "gruneisen_parameter": null, "slope_cm-1_per_GPa": null, "kinetic_energy_and_motion": "O 97%; stretches W–O"}, {"frequency_cm-1": 657, "symmetry": "E1", "allowed_in": "Raman and infrared", "gruneisen_parameter": null, "slope_cm-1_per_GPa": null, "kinetic_energy_and_motion": "O 97%; stretches W–O"}, {"frequency_cm-1": 672, "symmetry": "A1", "allowed_in": "Raman and infrared", "gruneisen_parameter": null, "slope_cm-1_per_GPa": null, "kinetic_energy_and_motion": "O 97%; stretches W–O"}, {"frequency_cm-1": 717, "symmetry": "B2", "allowed_in": "neither Raman nor infrared", "gruneisen_parameter": null, "slope_cm-1_per_GPa": null, "kinetic_energy_and_motion": "O 97%; stretches W–O"}, {"frequency_cm-1": 728, "symmetry": "E2", "allowed_in": "Raman", "gruneisen_parameter": null, "slope_cm-1_per_GPa": null, "kinetic_energy_and_motion": "O 97%; stretches W–O"}, {"frequency_cm-1": 766, "symmetry": "A1", "allowed_in": "Raman and infrared", "gruneisen_parameter": null, "slope_cm-1_per_GPa": null, "kinetic_energy_and_motion": "O 98%; stretches W–O"}, {"frequency_cm-1": 784, "symmetry": "B1", "allowed_in": "neither Raman nor infrared", "gruneisen_parameter": null, "slope_cm-1_per_GPa": null, "kinetic_energy_and_motion": "O 90%; stretches W–O"}, {"frequency_cm-1": 799, "symmetry": "A2", "allowed_in": "neither Raman nor infrared", "gruneisen_parameter": null, "slope_cm-1_per_GPa": null, "kinetic_energy_and_motion": "O 92%; stretches W–O"}, {"frequency_cm-1": 809, "symmetry": "E1", "allowed_in": "Raman and infrared", "gruneisen_parameter": null, "slope_cm-1_per_GPa": null, "kinetic_energy_and_motion": "O 91%; stretches W–O"}, {"frequency_cm-1": 1004, "symmetry": "E2", "allowed_in": "Raman", "gruneisen_parameter": null, "slope_cm-1_per_GPa": null, "kinetic_energy_and_motion": "O 99%; stretches W–O"}, {"frequency_cm-1": 1024, "symmetry": "B2", "allowed_in": "neither Raman nor infrared", "gruneisen_parameter": null, "slope_cm-1_per_GPa": null, "kinetic_energy_and_motion": "O 97%; stretches W–O"}, {"frequency_cm-1": 1055, "symmetry": "E1", "allowed_in": "Raman and infrared", "gruneisen_parameter": null, "slope_cm-1_per_GPa": null, "kinetic_energy_and_motion": "O 99%; stretches W–O"}], "bulk_modulus_GPa": 132, "percent_change_of_axes_for_1_percent_of_volume": {"a": 0.25, "c": 0.5}}, "measured": ["Measured on WO3 (P21/c): bulk modulus 27 GPa."], "ground_state": {"method": "r²SCAN", "program": "dft", "energy_above_hull_meV_per_atom": 11, "magnetic_order": "none"}, "notes_on_the_results": {"notes": ["The line at 23 cm⁻¹ would turn imaginary within the range of volume, so its slope holds only close to the relaxed crystal.", "An imaginary frequency means that in r²SCAN the crystal would distort along that vibration. Moving the atoms along the vibration at 35i cm⁻¹ would lower the space group to P6_3.", "No shift counts as a value, since the structure is unstable as calculated.", "Its harmonic spectrum, by frozen waves, has a mode of 35i cm⁻¹ at Γ, so the crystal may distort at 0 K, and all of this is for the undistorted structure.", "The remaining notes are on the crystal's structure and ground state.", "The crystal lies 11 meV per atom above another structure of this formula, a measured one (COD 2106293) in space group P-1."]}, "run_times": {"this_property": ["r²SCAN relaxation in a fixed cell, 5 runs (24 atoms, 5×5×5 k-mesh): from 12 s (3 steps) to 20 s (5 steps) on 16 vCPUs (AMD EPYC), summing to 83 s.", "r²SCAN DFPT Γ-point phonons with their ground state, 3 runs (24 atoms, 4×4×4 k-mesh): 37 to 42 s each on 16 vCPUs (AMD EPYC), summing to 2.0 min.", "Together these used 54 vCPU-minutes."]}}